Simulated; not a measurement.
{"formula": "NaAlVCl6", "space_group": "P-31c", "property": "refractive index and optical absorption", "method": {"name": "r²SCAN+U by independent particles, moved to HSE06's gap, without excitons, local fields, phonons or spin–orbit coupling", "program": "dft", "known_error": "We have no test on magnets, and in our tests on 54 other crystals with direct gaps over 1.2 eV, it missed the refractive index measured below the gap by 3% on average."}, "notes": ["In a magnet one shift for all transitions is crude, and those within an ion's own shell, which colour many such crystals, are missing.", "The onsets share the error of HSE06's gap. In our tests on 44 magnetic insulators of 3d metals, HSE06 missed the measured gap, mostly an edge of absorption, by 0.7 eV on average, and was usually too wide.", "The remaining notes are on the crystal's structure and ground state.", "In our tests on five chlorides and bromides, the gap in r²SCAN with a U was up to 1.5 eV too narrow.", "r²SCAN+U can choose the wrong magnetic order, or give one to a crystal that really has none."], "caution": "Some of these results are doubtful; see the notes after them.", "values": {"refractive_index_at_long_wavelengths": 1.75, "electronic_permittivity": 3.05, "refractive_index_at_589_nm": 1.77, "refractive_index_at_589_nm_by_polarisation": {"across c": 1.78, "along c": 1.74}, "birefringence_at_long_wavelengths": 0.036, "birefringence_at_589_nm": 0.04, "abbe_number": 43, "onset_of_direct_absorption_at_1_per_μm_eV": 4.39, "onset_above_band_gap_eV": 0.11, "onset_of_direct_absorption_at_10_per_μm_eV": 6.63, "direct_absorption_at_589_nm_per_μm": 0, "efficiency_of_an_ideal_solar_cell_0.5_μm_thick_by_direct_absorption_percent": 0.0}, "structure": {"cell": {"a": 6.246, "c": 12.148}, "sites": [["Na", "2b", 0, 0, 0], ["Al", "2c", "1/3", "2/3", 0.25], ["V", "2d", "2/3", "1/3", 0.25], ["Cl", "12i", 0.0188, 0.3702, 0.1393]], "relaxed_in": "r²SCAN+U (U = 1 eV on V)", "starting_structure": "a calculated one from the Alexandria database"}, "ground_state": {"method": "r²SCAN+U", "program": "dft", "energy_above_hull_meV_per_atom": 26, "magnetic_order": "antiferromagnetic"}, "notes_on_the_results": {"notes": ["Every transition is moved up by 0.80 eV, which makes the least direct gap 4.31 eV, as in HSE06. The band gap in HSE06 is 4.29 eV, and without phonons nothing is absorbed between the two.", "The transition across r²SCAN+U's least direct gap is forbidden or nearly so: its Kane energy 2|p|²/m is under 0.01 eV. The first transition at that point whose mean Kane energy is 1 eV or more lies 2.98 eV higher.", "The polarisations' onsets lie close together: their spread, from where one reaches 1 per μm to where all do, is 0.02 eV.", "Up to 11 eV, the mean ε₂, smoothed by 0.1 eV, has 5 peaks, of which the lowest in energy and the most prominent are 0.51 at 4.9 eV, 2.9 at 7.9 eV, 2.9 at 9.0 eV and 5.5 at 10.0 eV.", "The order of its spins splits polarisations that the given structure makes alike, so the spread of the onsets is unsure, and the birefringence may owe something to that order."]}, "run_times": {"this_property": ["HSE06 single point with band energies (36 atoms, 12 k-points, bands at 8 k-points, spin-polarised): 2.8 min on 32 vCPUs (Intel Xeon).", "r²SCAN+U single point with independent-particle optics (36 atoms, 54 k-points, 306 bands, k·p interpolation between the k-points, spin-polarised): 3.6 min on 16 vCPUs (Intel Xeon).", "r²SCAN+U single point with independent-particle optics (36 atoms, 54 k-points, 1 k-point for the optics, 98 empty bands, spin-polarised): 86 s on 16 vCPUs (Intel Xeon).", "Together these used 2.8 vCPU-hours."]}}